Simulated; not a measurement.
{"formula": "HfSnO4", "space_group": "Cmmm", "property": "point defect", "of": {"defect": "interstitial O"}, "method": {"name": "HSE06 supercell at one k-point, with the atoms held where r²SCAN left them after a search in PBEsol, and corrected for its size", "program": "VASP 6.6.1, with our DFT code for the band gap and the permittivities, and pydefect 0.10.1 for the correction", "known_error": "This sort of defect wasn't checked systematically, but donors' levels deeper than 0.1 eV were 0.3 eV from measured ones on average, and anion vacancies' 0.5 eV."}, "notes": ["Charges from 0 to −2 were calculated, in a supercell of 72 atoms whose images lie 9.6 Å apart. There, at one mean-value k-point, away from Γ, VASP relaxed nine defect structures with PBEsol, and then, with r²SCAN, the best at each charge that the defect held. A relaxation stops, often at its first step in the second functional, once it is predicted to gain under 4 meV more in the first or 8 meV in the second, and that gain is counted. One that runs out of steps may have up to 50 meV left. The size correction (after Kumagai and Oba) uses a static permittivity of 14.2 to 17.7 by axis.", "VASP then ran HSE06 on three of the defect's structures and on the perfect cell, with the atoms held. Those are the states that were stable in r²SCAN or might become so, and the hybrid hasn't tested any other charge. The valence-band top is the perfect cell's highest level, moved by r²SCAN's step from its k-point to the true top, and the gap of 4.1 eV is HSE06's by our DFT code. These values leave out spin–orbit coupling, which hardly changes the ground state's gap.", "Only its likeliest places were calculated, so a lower one may have been missed. Only the nearest neighbours are listed, so longer bonds may be left out.", "The remaining notes are on the crystal's structure and ground state.", "The gap in r²SCAN is typically 20 to 30% too narrow, by our tests."], "caution": "Some of these results are doubtful; see the notes after them.", "structure": {"cell": {"a": 6.779, "b": 6.831, "c": 3.201}, "sites": [["Hf", "2a", 0, 0, 0], ["Sn", "2c", 0.5, 0, 0.5], ["O", "4h", 0.1957, 0, 0.5], ["O", "4i", 0, 0.3062, 0]], "relaxed_in": "r²SCAN", "starting_structure": "a calculated one, made by putting other elements into a structure from the Materials Project or the Crystallography Open Database and relaxing it with the learned potential PET-OMat"}, "values": {"host_band_gap_eV": 4.12, "stable_charges": [0, -2], "further_charges_may_be_stable": true, "transition_levels": [{"charges": "0/-2", "above_valence_band_eV": 2.77, "below_conduction_band_eV": 1.34}]}, "ground_state": {"method": "r²SCAN", "program": "our DFT code", "energy_above_hull_meV_per_atom": 26, "magnetic_order": "none"}, "notes_on_the_results": {"notes": ["As the Fermi level rises through the gap, the defect's charge goes from 0 to −2. (0/−2) lies 2.77 eV above the valence-band top and 1.34 eV below the conduction-band bottom. It takes more than one electron at once (negative U), and there the charge −1 lies 0.37 eV higher. No positive state was found to be stable in the gap.", "Counting from the valence-band top, the study from r²SCAN's energies, in the same gap, has (0/−2) at 2.61 eV.", "At a charge of −2, it has 2 Hf at 2.18 to 2.25 Å, 2 Sn at 2.20 to 2.30 Å and 4 O at 2.28 to 2.61 Å, and one O atom has moved 1.2 Å away from it. At a charge of 0, it has 1 O at 1.52 Å, and one O atom has moved 0.8 Å away from it.", "At a charge of 0, HSE06 leaves a force of 1.3 eV/Å, net of any in the perfect cell, on an atom, so that state might gain up to some tenths of an eV by relaxing.", "No run was made at a positive charge, since the search stops where PBEsol shows no level of the defect's own for more holes, so such a state isn't ruled out.", "HSE06 often makes so wide a gap too narrow, by a few tenths of an eV or, in the widest, by over 2 eV, so levels may lie further from one edge or both than is given, and one just inside the true gap may be missed."]}, "run_times": {"this_property": ["Our DFT code, r²SCAN single point (6 atoms, 128 k-points): 15 s on 4 vCPUs (AMD EPYC 7R43).", "Our DFT code, HSE06 single point (6 atoms, 64 k-points): 5 s on 16 vCPUs (AMD EPYC).", "Our DFT code, r²SCAN single point with band energies (6 atoms, 250 k-points, bands at 4 k-points): 7 s on 4 vCPUs (Intel Xeon Platinum 8488C).", "Our DFT code, r²SCAN DFPT Γ-point phonons, permittivity and Born charges with their ground state (6 atoms, 128 k-points, further k-points of its own for the field's response): 26 s on 4 vCPUs (Intel Xeon 6975P-C).", "pydefect, finite-size charge corrections, 8 runs: 2 to 3 s each on 4 vCPUs, summing to 20 s.", "Its runs, timed or not, include those on the perfect crystal, and the semilocal search for the defect's structures."]}}